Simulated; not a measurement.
{"formula": "YVB4", "space_group": "P6/mmm", "property": "relaxed structure and formation energy", "method": {"name": "r²SCAN", "program": "dft", "known_error": "On alloys and other crystals with few anions or none in our tests, it missed measured formation enthalpies by 0.05 eV per atom and volumes by 1.5% on average. Its competing phases and elements may have used any of our builds. Put on one zero, their energies agreed within 0.13 meV per atom in nine of ten, but about one magnetic run in fifty ended in another state."}, "notes": ["A learned potential took the relaxation's first steps, and DFT finished it. No distortion of lower symmetry was looked for, except any that an order of spins or orbitals brings, so the crystal may be unstable against one.", "The hull is built from a list of measured and predicted phases of these elements, in the same method. Most of those were relaxed by a learned potential and then loosely by DFT, which in a few left the potential's cell as it was.", "In our tests the cohesive energies of 22 transition metals missed by 0.4 eV per atom on average, and a compound carries its elements' errors in proportion.", "The states at the Fermi level are averaged over about 0.1 eV.", "The formation energy is relative to hcp Y (ferromagnetic in r²SCAN, unlike the real metal; the moments lower that metal by about 40 meV per Y atom), bcc V and α-rhombohedral B."], "values": {"formation_energy_eV_per_atom": -0.709, "energy_above_hull_meV_per_atom": 58, "cohesive_energy_eV_per_atom": 6.3, "band_gap_eV": 0.0, "states_at_fermi_level_per_eV_per_atom": 0.21, "unenhanced_sommerfeld_coefficient_mJ_per_K2_per_mol_of_atoms": 0.5, "density_g_per_cm3": 5.25, "volume_Å3_per_atom": 9.65, "magnetic_order": "none", "dimensions_of_bonding": 3, "is_polar": false, "nearest_neighbours_Å": {"B–B": 1.78, "V–B": 2.33, "Y–B": 2.68}, "neighbours": {"Y": "12 B at 2.68 Å, 6 Y at 3.09 Å and 2 V at 3.51 Å", "V": "12 B at 2.33 Å, 6 V at 3.09 Å and 2 Y at 3.51 Å", "B": "3 B at 1.78 Å, 3 V at 2.33 Å and 3 Y at 2.68 Å"}, "lowest_mixture_of_other_formulas": [{"formula": "Y2B5", "space_group": "P2_1/c", "share_of_atoms": 0.518, "formation_energy_eV_per_atom": -0.668, "structure_is_by_analogy": true}, {"formula": "V3B4", "space_group": "P-4m2", "share_of_atoms": 0.389, "formation_energy_eV_per_atom": -0.882, "structure_is_from": "our own calculations"}, {"formula": "YB4", "space_group": "P4/mbm", "share_of_atoms": 0.093, "formation_energy_eV_per_atom": -0.66, "structure_is_from": "the Materials Project"}], "energy_above_that_mixture_meV_per_atom": 42}, "structure": {"cell": {"a": 3.086, "c": 7.023}, "sites": [["Y", "1a", 0, 0, 0], ["V", "1b", 0, 0, 0.5], ["B", "4h", "1/3", "2/3", 0.2859]], "relaxed_in": "r²SCAN", "before_relaxation": {"source": "a calculated one from the Open Quantum Materials Database", "space_group": "P6/mmm", "cell": {"a": 3.091, "c": 7.008}, "sites": [["Y", "1a", 0, 0, 0], ["V", "1b", 0, 0, 0.5], ["B", "4h", "1/3", "2/3", 0.2857]]}}, "notes_on_the_results": {"notes": ["The crystal lies 58 meV per atom above another structure of this formula, one from the Materials Project in space group Pbam. That structure has a formation energy of −0.767 eV per atom and 10.0 Å³ per atom, and is listed with 24 atoms in its primitive cell. On its own mesh of k-points, that structure's gap is zero in r²SCAN. The Materials Project or the COD lists a sample in that space group.", "No lower state came from starting with parallel or opposed spins.", "Its electrons could fill whole bands, but these overlap the next by at least 1.13 eV."]}, "run_times": {"relaxation_and_ground_state": ["The learned potential PET-OMat, first guess at the structure, which DFT may not use (6 atoms): 9 s on 4 vCPUs (Intel Xeon).", "r²SCAN single point, 9 runs: from 4 s (6 atoms, 720 k-points, light settings) to 12 s (12 atoms, 360 k-points, spin-polarised, light settings) on 4 vCPUs (AMD EPYC), summing to 59 s.", "r²SCAN single point (12 atoms, 432 k-points, spin-polarised, light settings): 9 s on 16 vCPUs (AMD EPYC).", "r²SCAN relaxation, 2 runs (6 atoms): 9 s (1,792 k-points, 4 steps) and 13 s (864 k-points, 7 steps) on 4 vCPUs.", "r²SCAN single point with band energies (6 atoms, 1,014 k-points, bands at 300 k-points): 7 s on 4 vCPUs (AMD EPYC).", "Together these used 8.9 vCPU-minutes."]}}